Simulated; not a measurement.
{"title": "The resistivity that dilute Cl adds to NiAl", "method": "Plane-wave PAW DFT in our DFT code, at 570 eV with a Fermi–Dirac smearing of 0.1 eV. In a small cell of 64 sites, r²SCAN relaxed each defect from one or more shaken starts with no symmetry, and the lowest end was searched for lower electronic and magnetic states in each functional but LAK, which is run without spin, and only where r²SCAN finds no moment. A moment that gains under 0.01 eV is dropped. That form, and up to two within 0.2 eV of it, were then relaxed with their symmetry held in a large cell of 216 sites at the crystal's own lattice, which chose between them. The resistivity is that of a lone defect in the infinite metal, to all orders in the large cell's self-consistent potential (on 3×3×3 k-points), and is averaged over its equivalent sites and orientations. One at.% is one defect for each 100 of the crystal's atoms. PBEsol, RPBE and LAK take the same structure, scaled to their own volume of the crystal. It's the cold, dilute limit, with no phonons, clusters or Kondo effect, and with no spin–orbit coupling unless that is named.", "our tests": "In our r²SCAN tests on about ten symmetric defects in six good metals, a denser mesh or a smearing of 0.04 eV changed the resistivity by at most 2%, and a cell of half the size by at most 4% (or 5% for one very weak scatterer). On 28 impurities' places, about twice as many fresh starts of the same kinds found nothing lower by more than about 0.01 eV, but other kinds of start often did. The functionals' spread is no bound on the error. Every guest between the sites also had a separate search, which began with it in a host atom's place. That found a lower form for about one in twelve, all in compounds, and their records give that form or tell of it. About half of all the guests between the sites also had a wider search in VASP, which led to a form lower than ours for about 4% of them, so some of the rest probably have one too. Where H, B, C, N, O, F, P, S, Cl or Ar stands for a host atom, it was also searched from farther off that site. That found a lower form or pair at about one site in five, as their records say. Other guests had that search only in a few roomy hosts. About 600 of the searched sites also had a wider search in VASP, which led to a still lower form or pair at about 4% of them, so some of the rest probably have one too.", "lab check": "This method passed its lab check on elemental metals. The main method differed from the measured residual resistivities of 67 solutes and vacancies, in 12 elemental metals, by 30% on average, where our limit for passing is 35%. The 6 vacancies were off by a factor of 1.6 on average (5 too high), and the 12 solutes in cobalt by a factor of 1.6 on average (11 too low). The worst was a magnetic solute, too low by a factor of 4.9 in r²SCAN, but within a quarter in three other functionals. The main method differed from 6 less certain values, among them Ru's only two, by a factor of 2.3 on average. We found no measurement for Rh, Ir or a compound.", "host": {"formula": "NiAl", "structure": "CsCl type", "space group": "Pm-3m (221)", "a, b and c in r²SCAN, Å": [2.864, 2.864, 2.864]}, "defects": [{"defect": "Cl between the sites", "the added resistivity in the dilute limit, in µΩ·cm per at.%, as a mean over directions": {"r²SCAN": 14.5, "PBEsol": 14.1, "RPBE": 14.2, "LAK": 15.0}, "the methods' range, as % of their mean": 6, "that resistivity from the small cell, in r²SCAN": {"relaxed": 14.2}, "the relaxed defect, in r²SCAN": {"nearest atoms' distances from it, Å (and those of their sites in the perfect crystal)": ["2 Ni at 2.07 (1.62)", "2 Al at 2.12 (1.59)"], "largest move of a host atom, Å": 0.54, "swelling of the crystal at a fixed number of sites, Å³, from the stress": 27.4, "Bader charge, e": -1.16, "host atoms' median Bader charges, e": {"Ni": -1.94, "Al": 1.95}}, "search": {"starts": 4, "of which ended in this form": 4}, "doubts": ["Some of these results are doubtful; see the notes after them."], "notes_on_the_results": {"doubts": ["Its r²SCAN energy of formation is about 0.4 eV lower than in the small cell, and so may not have converged."]}}, {"defect": "Cl on the Ni site", "the added resistivity in the dilute limit, in µΩ·cm per at.%, as a mean over directions": {"r²SCAN": 15.1, "PBEsol": 14.8, "RPBE": 14.9, "LAK": 15.4}, "the methods' range, as % of their mean": 4, "that resistivity from the small cell, in r²SCAN": {"relaxed": 15.5, "with the host's atoms left on their sites": 14.0}, "the relaxed defect, in r²SCAN": {"nearest atoms' distances from it, Å (and those of their sites in the perfect crystal)": ["8 Al at 2.59 (2.48)", "6 Ni at 2.97 (2.86)"], "largest move of a host atom, Å": 0.11, "swelling of the crystal at a fixed number of sites, Å³, from the stress": 11.3, "Bader charge, e": -1.18, "host atoms' median Bader charges, e": {"Ni": -1.95, "Al": 1.94}}, "search": {"starts": 2, "of which ended in this form": 2}}, {"defect": "Cl on the Al site", "the added resistivity in the dilute limit, in µΩ·cm per at.%, as a mean over directions": {"r²SCAN": 12.0, "PBEsol": 11.9, "RPBE": 12.1, "LAK": 12.2}, "the methods' range, as % of their mean": 2, "that resistivity from the small cell, in r²SCAN": {"relaxed": 11.7, "with the host's atoms left on their sites": 11.2}, "the relaxed defect, in r²SCAN": {"nearest atoms' distances from it, Å (and those of their sites in the perfect crystal)": ["4 Ni at 2.36 (2.25)", "1 Al at 2.53 (2.41)", "4 Ni at 2.86 (2.77)", "4 Al at 2.95 (2.90)"], "largest move of a host atom, Å": 0.12, "distance from the site's middle, Å": 0.46, "swelling of the crystal at a fixed number of sites, Å³, from the stress": 7.2, "Bader charge, e": -0.72, "host atoms' median Bader charges, e": {"Ni": -1.94, "Al": 1.94}}, "search": {"starts": 2, "of which ended in this form": 2}}], "where it sits": {"about": "Each place's energy over the lowest one's, in eV, with any host atom that it replaces returned to the crystal. Vibrations are left out, and this doesn't say how much dissolves. The energies depend on the host's chemical potentials, and are given at the two outer bounds, where one of its own point defects costs nothing. A compound that forms a second phase first can stop an eV or more short of either. A functional is left out if those defects lack it, or if in it they would form by themselves. A place that is lowest at both bounds is lowest at any composition, and otherwise these don't settle it.", "at the bound that is rich in Ni": {"between the sites": {"r²SCAN": 2.85, "PBEsol": 2.74, "RPBE": 2.55}, "on the Ni site": {"r²SCAN": 0.9, "PBEsol": 0.74, "RPBE": 0.66}, "on the Al site": {"r²SCAN": 0.0, "PBEsol": 0.0, "RPBE": 0.0}}, "at the bound that is rich in Al": {"between the sites": {"r²SCAN": 2.98, "PBEsol": 3.0, "RPBE": 2.8}, "on the Ni site": {"r²SCAN": 0.0, "PBEsol": 0.0, "RPBE": 0.0}, "on the Al site": {"r²SCAN": 1.15, "PBEsol": 1.25, "RPBE": 1.16}}, "halfway between those": {"between the sites": {"r²SCAN": 2.47, "PBEsol": 2.5, "RPBE": 2.34}, "on the Ni site": {"r²SCAN": 0.0, "PBEsol": 0.0, "RPBE": 0.0}, "on the Al site": {"r²SCAN": 0.13, "PBEsol": 0.26, "RPBE": 0.25}}}, "series": ["The resistivity of Cl between the sites in conductors for wiring", "The resistivity of foreign atoms between the sites of NiAl", "The resistivity of Cl in place of an atom in conductors for wiring", "The resistivity of foreign atoms on the Ni site of NiAl", "The resistivity of foreign atoms on the Al site of NiAl"], "structures, in r²SCAN": {"crystal": {"primitive vectors, Å": [[2.864, 0.0, 0.0], [0.0, 2.864, 0.0], [0.0, 0.0, 2.864]], "atoms, Å": ["Ni 0 0 0", "Al 1.432 1.432 1.432"], "supercell, in primitive vectors": [[3, 3, 3], [-3, 3, -3], [-3, -3, 3]]}, "Cl between the sites": {"place in the crystal, Å": [0.0, 0.751, 1.432], "nearest atoms, from there": ["Cl 0 0 0", "Ni 0 -1.018 -1.798", "Ni 0 -1.018 1.798", "Al -1.899 0.943 0", "Al 1.899 0.943 0", "Al 1.496 -2.275 0", "Al -1.496 -2.275 0", "Ni 0 2.28 -1.494", "Ni 0 2.28 1.494", "Al -1.442 0.686 2.88", "Al 1.442 0.686 2.88", "Al 1.442 0.686 -2.88", "Al -1.442 0.686 -2.88", "Ni 2.915 -0.764 -1.413", "Ni 2.915 -0.764 1.413", "Ni -2.915 -0.764 -1.413", "Ni -2.915 -0.764 1.413", "Al -1.448 3.602 0", "Al 1.448 3.602 0", "Ni 0 -3.624 1.436", "Ni 0 -3.624 -1.436", "Ni 2.919 2.196 -1.577", "Ni -2.919 2.196 -1.577", "Ni -2.919 2.196 1.577", "Ni 2.919 2.196 1.577"]}, "Cl on the Ni site": {"place in the crystal, Å": [0.0, 0.0, 0.0], "nearest atoms, from there": ["Cl 0 0 0", "Al 1.496 -1.496 -1.496", "Al -1.496 1.496 1.496", "Al 1.496 1.496 1.496", "Al 1.496 1.496 -1.496", "Al 1.496 -1.496 1.496", "Al -1.496 -1.496 -1.496", "Al -1.496 -1.496 1.496", "Al -1.496 1.496 -1.496", "Ni 2.968 0 0", "Ni -2.968 0 0", "Ni 0 0 2.968", "Ni 0 0 -2.968", "Ni 0 2.968 0", "Ni 0 -2.968 0", "Ni 0 2.837 -2.837", "Ni 0 -2.837 2.837", "Ni 0 -2.837 -2.837", "Ni 2.837 2.837 0", "Ni 2.837 -2.837 0", "Ni 2.837 0 2.837", "Ni 2.837 0 -2.837", "Ni -2.837 0 2.837", "Ni -2.837 2.837 0", "Ni 0 2.837 2.837", "Ni -2.837 -2.837 0", "Ni -2.837 0 -2.837"]}, "Cl on the Al site": {"place in the crystal, Å": [1.432, 1.432, 1.432], "nearest atoms, from there": ["Cl 0 0.457 0", "Ni 1.488 -1.476 -1.488", "Ni 1.488 -1.476 1.488", "Ni -1.488 -1.476 -1.488", "Ni -1.488 -1.476 1.488", "Ni 1.505 1.479 -1.505", "Ni -1.505 1.479 -1.505", "Ni -1.505 1.479 1.505", "Ni 1.505 1.479 1.505", "Al 0 -2.83 0", "Al 2.909 -0.024 0", "Al -2.909 -0.024 0", "Al 0 -0.024 2.909", "Al 0 -0.024 -2.909", "Al 0 2.983 0", "Al 0 -2.863 2.863", "Al 0 -2.863 -2.863", "Al 2.863 -2.863 0", "Al -2.863 -2.863 0", "Al 2.876 -0.003 2.876", "Al 2.876 -0.003 -2.876", "Al -2.876 -0.003 2.876", "Al -2.876 -0.003 -2.876", "Al 0 2.877 -2.883", "Al 2.883 2.877 0", "Al -2.883 2.877 0", "Al 0 2.877 2.883"]}}, "run_times": ["r²SCAN relaxation of the perfect crystal in our DFT code (2 atoms): 6 s on 8 vCPUs (AMD EPYC).", "r²SCAN relaxations from several starts, without symmetry, in our DFT code, 3 runs (64 to 65 atoms): 541 to 904 s each on 16 vCPUs (AMD EPYC).", "r²SCAN search for lower electronic states in our DFT code, 3 runs (64 to 65 atoms): 291 to 512 s each on 16 vCPUs (AMD EPYC).", "PBEsol stresses of the perfect crystal, for its volume, in our DFT code (2 atoms): 8 s on 8 vCPUs (AMD EPYC).", "PBEsol search for lower electronic states in our DFT code, 3 runs (64 to 65 atoms): 99 to 194 s each on 16 vCPUs (AMD EPYC).", "RPBE stresses of the perfect crystal, for its volume, in our DFT code (2 atoms): 9 s on 8 vCPUs (AMD EPYC).", "RPBE search for lower electronic states in our DFT code, 3 runs (64 to 65 atoms): 120 to 183 s each on 16 vCPUs (AMD EPYC).", "r²SCAN relaxation in our DFT code, 3 runs (216 to 217 atoms): 83 to 910 s each on 16 vCPUs (AMD EPYC, Intel Xeon).", "r²SCAN residual resistivity in our DFT code, 8 runs (64 to 217 atoms): 39 to 474 s each on 16 vCPUs (AMD EPYC, Intel Xeon).", "PBEsol residual resistivity in our DFT code, 3 runs (216 to 217 atoms): 188 to 326 s each on 16 vCPUs (AMD EPYC).", "RPBE residual resistivity in our DFT code, 3 runs (216 to 217 atoms): 241 to 408 s each on 16 vCPUs (AMD EPYC).", "LAK stresses of the perfect crystal, for its volume, in our DFT code (2 atoms): 10 s on 8 vCPUs (AMD EPYC).", "LAK residual resistivity in our DFT code, 3 runs (216 to 217 atoms): 255 to 405 s each on 16 vCPUs (AMD EPYC).", "r²SCAN single point on the perfect supercell in our DFT code, 2 runs (64 to 216 atoms): 8 to 15 s each on 16 vCPUs (AMD EPYC).", "PBEsol single point on the perfect supercell in our DFT code (216 atoms): 15 s on 16 vCPUs (AMD EPYC).", "RPBE single point on the perfect supercell in our DFT code (216 atoms): 14 s on 16 vCPUs (AMD EPYC).", "r²SCAN stresses of the perfect crystal, for its volume, in our DFT code (2 atoms): 9 s on 8 vCPUs (AMD EPYC)."]}